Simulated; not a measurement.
{"step": "Rh(CH3C(O)CHC(CH2)O)* → Rh* + CH3C(O)CHC(CH2)O*", "face": "Rh(211)", "about": "Part of a network of reactions for the thermal atomic layer deposition of Rh on itself. The slab was cut from the crystal at rev-vdW-DF2's lattice (a = 3.811 Å), and is 8.4 Å thick, with its lowest 50% of atoms held. It has (111) terraces three atoms wide, between (100) steps. In rev-vdW-DF2's tests of this slab with Cl, CO and an adatom, a finer k-mesh than the energies' moved an energy of adsorption by up to 0.02 eV (1.3%), a wider cell (where the site was the same) by 0.006 eV (0.4%), and more held layers by 0.03 eV (1.7%), where the percentages are of those energies' mean size. The clean slab has no moment in rev-vdW-DF2, but r²SCAN+rVV10 has a magnetic state that is 2 meV an atom lower, which isn't used.", "method": "Plane-wave PAW DFT in our DFT code. rev-vdW-DF2 made the structures and vibrations, from starts that learned potentials proposed, and r²SCAN+rVV10, optB88-vdW and RPBE are single points on those structures. optB88-vdW is close kin to rev-vdW-DF2, so their agreement shows little, and RPBE has no dispersion, so it binds large fragments too weakly. A star marks what is adsorbed. Each fragment is alone in its cell on a clean face, where a film that grows is crowded and rough. Energies are electronic, with no zero-point energy unless they say so. The slab is Rh72, with its lowest 36 atoms held, in a cell of 1.07 nm² by 25 Å, with a dipole correction. Its k-mesh is 2×2 shifted for structures and 3×3 for energies, which are extrapolated from a Gaussian smearing of 0.2 eV. Each energy had a search for lower electronic states. rev-vdW-DF2's also tested for a magnet, and the other methods have spin only where it found one. Wavenumbers are with the slab held still, so by the reduced mass the stretch of a bond to one of its atoms is too low, by up to about half where that atom is much the lighter. Reactants and products are each at their lowest found, and apart, from runs that aren't among those timed here. Atoms count as bonded within 1.22 times the sum of their covalent radii plus 0.1 Å, and hollows of different stacking aren't told apart.", "search": "The learned potential PET-MAD began 32 scans, and refined the lowest, which it also tried at 24 other places. Another learned potential climbed from 32 copies of the lowest tops. A second search began from a low pose of Rh(CH3C(O)CHC(CH2)O)* that DFT had relaxed. DFT tried 3 of the lowest paths, and a lower one may exist. Moves between sites and conformers are taken to be faster than the step. One calculator jumped between all these structures, which is the likely cause of any warning on its trajectory's energy.", "known_errors": ["Against 15 barriers of small molecules on Ru, Rh, Ir and NiAl, derived from measurements (three are those of functionals that match molecular beams, one of them RPBE), the mean absolute error was 0.41 eV (46% of the mean size) in rev-vdW-DF2, 0.50 (55%) in r²SCAN+rVV10, 0.35 (39%) in optB88-vdW and 0.16 (18%) in RPBE. On average rev-vdW-DF2 put the 7 from the gas 0.56 eV (77%) too low, the 5 splittings on the surface 0.29 eV (31%) too low and the 3 recombinations 0.28 eV (22%) too high. In rev-vdW-DF2, 29 differences between them of over 0.2 eV (0.87 on average) were 58% off, and 86% had the right sign. So rev-vdW-DF2 missed our pass mark (0.2 eV and 25%, with differences under 50% off and 85% right in sign). RPBE met it. Trends between faces are barely tested. No measured case had a halogen, a precursor or a large ligand, or was on Mo or a silicide.", "In all 26 whole reactions that were checked against tabulated enthalpies (of metal halides, carbonyls and RuO₄), all four methods put the way from the gaseous precursor to the film too far uphill, by a mean 1.6 to 1.9 eV a molecule (47% to 57% of the mean size). Their spread doesn't show this error, and how it's shared among the steps is unknown.", "A random 162 steps were searched again on PET-MAD alone, about three times as hard and from another seed. In rev-vdW-DF2 its top was over 0.1 eV lower (about 14% of a typical barrier) in 24, and that much higher in 11. Only 10 of the lower ones were converged saddles that lead to the products, and those were at most 0.5 eV lower.", "As a test of the program alone, VASP made r²SCAN+rVV10 single points on the same structures for 1099 steps of smaller fragments without spin. Its barriers differed from our DFT code's by a mean 0.004 eV (0.6% of their mean size), and by at most 0.03."], "outcome": "The top is a saddle that was converged on DFT's forces, with a negative curvature along its mode. DFT relaxations from its two sides gave the structures before and after it. Those could stop at 0.05 eV/Å, so either may be a shelf and no true minimum.", "top_above_the_reactants_eV": {"rev-vdW-DF2": 1.07, "r²SCAN+rVV10": 1.02, "optB88-vdW": 1.06, "RPBE": 1.01, "range": "0.06 eV, 6% of their mean size (0.05 eV without RPBE)"}, "reaction_energy_eV": {"rev-vdW-DF2": 0.36, "r²SCAN+rVV10": 0.38, "optB88-vdW": 0.37, "RPBE": 0.27, "range": "0.11 eV, 32% of their mean size (0.02 eV without RPBE)", "signs": "agree"}, "rates": {"about": "By transition-state theory, at kT/h over the highest in free energy of the top and the two sides, with no tunnelling, diffusion or count of equivalent paths. Where two fragments meet, a constant is per site, and is to be multiplied by both coverages. The adsorbate's atoms vibrate harmonically on a rigid slab, with imaginary modes and those under 50 cm⁻¹ raised to that, which understates the entropy of what is loosely bound.", "°C": [200, 300, 400], "forward": {"rev-vdW-DF2_zero_point_change_to_the_top_eV": -0.04, "rev-vdW-DF2_prefactor_over_the_top_at_300_°C_per_s": "1.0e+13", "log10_rate_constant_per_s": {"rev-vdW-DF2": [2.0, 4.0, 5.3], "r²SCAN+rVV10": [2.5, 4.3, 5.7], "optB88-vdW": [2.1, 4.0, 5.4], "RPBE": [2.6, 4.5, 5.8], "range": [0.6, 0.5, 0.5], "range_without_RPBE": [0.5, 0.3, 0.4]}}, "backward": {"rev-vdW-DF2_zero_point_change_to_the_top_eV": -0.03, "rev-vdW-DF2_prefactor_over_the_top_at_300_°C_per_s": "9.1e+12", "log10_rate_constant_per_s": {"rev-vdW-DF2": [5.7, 7.0, 7.9], "r²SCAN+rVV10": [6.4, 7.5, 8.4], "optB88-vdW": [5.8, 7.1, 8.0], "RPBE": [5.4, 6.7, 7.7], "range": [1.0, 0.8, 0.7], "range_without_RPBE": [0.7, 0.5, 0.5]}}}, "in_rev-vdW-DF2": {"apart": {"Rh(CH3C(O)CHC(CH2)O)*": "Rh to 5 Rh; C to 1 Rh (×3); O to 1 Rh", "Rh*": "Rh to 5 Rh", "CH3C(O)CHC(CH2)O*": "C to 1 Rh (×4); O to 1 Rh (×2)"}, "along_the_path": {"before": {"eV_against_the_top_on_the_structures_mesh": -0.47, "parting_Rh1–O14_Å": 2.04, "bonded": "Rh to 5 Rh; C to 1 Rh (×2); O to 1 Rh"}, "top": {"eV_against_the_top_on_the_structures_mesh": 0.0, "parting_Rh1–O14_Å": 3.0, "bonded": "Rh to 5 Rh; C to 1 Rh (×3); O to 1 Rh; O to 2 Rh"}, "after": {"eV_against_the_top_on_the_structures_mesh": -0.14, "parting_Rh1–O14_Å": 4.02, "bonded": "Rh to 5 Rh; C to 1 Rh (×4); O to 1 Rh (×2)"}}, "at_the_top": {"bonds_to_the_slab_Å": {"Rh1–Rh(s)": [2.54, 2.57, 2.58, 2.58, 2.73], "C2–Rh(s)": [2.12], "C5–Rh(s)": [2.53], "O6–Rh(s)": [2.1], "C7–Rh(s)": [2.16], "O14–Rh(s)": [2.34, 2.37]}, "own_bonds_Å": {"C2–C5": 1.46, "C5–O6": 1.31, "C5–C7": 1.46, "C7–C9": 1.44, "C9–C10": 1.51, "C9–O14": 1.3}, "bader_charge_e": -0.72, "bader_charges_e": {"Rh1": 0.08, "C2": -0.13, "C5": 0.68, "O6": -1.05, "C7": -0.12, "C9": 0.67, "C10": 0.01, "O14": -1.06}, "work_function_eV": {"clean": 5.15, "with_it": 4.4}, "d_band_centre_of_the_bonded_atoms_when_clean_eV": -1.72, "largest_move_of_a_slab_atom_Å": 0.13, "wavenumbers_cm-1": "61i 54 95 101 114 126 158 168 176 194 285 306 364 372 403 486 499 602 639 684 823 860 894 911 968 982 1006 1140 1190 1296 1331 1344 1398 1412 1416 1418 2920 2981 2985 3032 3042 3066", "structure_Å": "Rh1 0.00 0.00 0.76; C2 5.35 0.53 2.05; H3 5.44 -0.54 2.24; H4 5.97 1.17 2.70; C5 3.98 0.98 1.83; O6 3.08 0.11 1.41; C7 3.66 2.37 2.12; H8 4.42 2.89 2.70; C9 2.37 3.03 2.13; C10 2.20 4.20 3.08; H11 1.97 3.81 4.08; H12 1.37 4.84 2.76; H13 3.12 4.80 3.14; O14 1.29 2.59 1.55; Rh(s) -1.00 1.02 -1.38; Rh(s) 1.13 -0.74 -1.40; Rh(s) 1.46 1.83 -0.65; Rh(s) -2.36 -0.75 0.03; Rh(s) -0.28 -2.45 0.02; Rh(s) 5.97 0.92 0.06; Rh(s) 3.95 2.74 0.01; Rh(s) 3.54 0.09 -0.64; Rh(s) 1.74 4.35 0.03"}}, "run_times": ["a search for a fragment's poses with the learned potential PET-MAD (86 atoms): 800 s on 16 vCPUs (Intel Xeon).", "a search for a step's saddles with the learned potential PET-MAD, 2 runs (86 atoms): 1,266 to 1,671 s each on 16 vCPUs (AMD EPYC).", "rev-vdW-DF2 search for a saddle and its ends in our DFT code, with the learned potential PET-MAD choosing the steps, 3 runs (86 atoms): 1,232 to 2,255 s each on 16 vCPUs (Intel Xeon).", "rev-vdW-DF2 relaxation of a slab in our DFT code (72 atoms): 34 s on 16 vCPUs (AMD EPYC).", "rev-vdW-DF2 single point on a slab in our DFT code, with a search for lower electronic states, 3 runs (72 to 86 atoms): 25 to 523 s each on 16 vCPUs (AMD EPYC, Intel Xeon).", "r²SCAN+rVV10 single point on a slab in our DFT code, with a search for lower electronic states, 2 runs (72 to 86 atoms): 122 to 245 s each on 16 vCPUs (AMD EPYC).", "optB88-vdW single point on a slab in our DFT code, with a search for lower electronic states, 2 runs (72 to 86 atoms): 38 to 87 s each on 16 vCPUs (AMD EPYC, Intel Xeon).", "RPBE single point on a slab in our DFT code, with a search for lower electronic states, 2 runs (72 to 86 atoms): 29 to 47 s each on 16 vCPUs (AMD EPYC).", "searches for saddles and their ends with a learned potential, and not DFT (86 atoms): 35 s on one shared H100.", "rev-vdW-DF2 force constants of an adsorbate by finite differences in our DFT code, 3 runs (86 atoms): 434 to 536 s each on 16 vCPUs (AMD EPYC)."]}